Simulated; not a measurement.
{"formula": "Sr2GdNbO6", "space_group": "P2_1/c", "property": "band gap", "method": {"name": "HSE06, without phonons or spin–orbit coupling", "program": "dft"}, "notes": ["The least direct gap is taken within one spin.", "HSE06's band edges were sought on its k-mesh, at points where the ground state's bands lie at or near their edges, and where its own levels pointed to a narrower gap. So a place that symmetry doesn't fix is usually taken from those bands, and is only rough.", "HSE06 with spin–orbit coupling isn't set up here for magnets.", "Coordinates of k are in the reciprocal axes of the conventional cell.", "The remaining notes are on the crystal's structure and ground state.", "r²SCAN can choose the wrong magnetic order, or give one to a crystal that really has none."], "caution": "The crystal's structure or ground state is in some doubt; see the notes after the results.", "values": {"band_gap_eV": 4.72, "gap_type": "indirect", "valence_top_at": "near k = (0.36, 0, −0.1)", "conduction_bottom_at": "Γ", "least_direct_gap_eV": 4.75, "least_direct_gap_at": "Γ", "band_gap_with_spin_orbit_eV": null}, "structure": {"cell": {"a": 5.83, "b": 5.935, "c": 10.116, "beta": 124.95}, "sites": [["Sr", "4e", 0.2592, 0.0407, 0.7494], ["Gd", "2a", 0, 0, 0], ["Nb", "2d", 0.5, 0, 0.5], ["O", "4e", 0.1809, 0.0283, 0.2678], ["O", "4e", 0.2696, 0.6927, 0.0438], ["O", "4e", 0.3593, 0.2255, 0.0488]], "relaxed_in": "r²SCAN", "starting_structure": "a calculated one from the Open Quantum Materials Database"}, "ground_state": {"method": "r²SCAN", "program": "dft", "energy_above_hull_meV_per_atom": 0, "band_gap_eV": 3.57, "magnetic_order": "ferromagnetic", "kind_of_order_is_decided_in_this_method": false}, "notes_on_the_results": {"notes": ["Both edges belong to the majority spin.", "The remaining notes are on the crystal's structure and ground state.", "Learned potentials relaxed some other structures of this formula and put them higher, and DFT didn't calculate them, so one may still be lower.", "The magnetic order is undecided, since the lowest states are too close to rank with confidence.", "The gap depends on the order: in r²SCAN and on the same k-points, another state, with opposed spins and no net moment, has a gap that is 0.17 eV wider."], "on_the_method": {"known_error": "In our tests on 35 oxides of early transition metals to which it gave over 4 eV, HSE06's gap was always wider than the measured one, mostly an edge of absorption, by 1.0 eV on average."}}, "run_times": {"this_property": ["HSE06 single point with band energies (20 atoms, 24 k-points, bands at 6 k-points, spin-polarised): 56 s on 16 vCPUs (AMD EPYC)."]}}